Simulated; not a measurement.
{"formula": "RaGa2Po4", "space_group": "I422", "property": "effective masses", "method": {"name": "r²SCAN+rVV10 without spin–orbit coupling or phonons, as the bare bands' conductivity masses, averaged over each edge's carriers at 300 K", "program": "The DFT code and BoltzTraP2 26.3.1", "known_error": "In our tests on two lead chalcogenides, of whose gaps spin–orbit coupling takes much, masses without it were about four times the measured ones or more."}, "notes": ["A carrier's mass is the harmonic mean over directions.", "The distance to the next band is the least at one k-point, among the states within 0.1 eV of the edge.", "Coordinates of k are in the reciprocal axes of the conventional cell.", "The remaining notes are on the crystal's structure and ground state.", "Nearly all the compounds of Po and Ra from which the hull is built are copies of like elements' compounds, so a missing competing phase is likelier than usual.", "Without spin–orbit coupling, the gap in r²SCAN+rVV10 of a compound of Pb, Bi or Po can be far wider than the real one, as it is in PbTe and Bi₂Te₃.", "With spin–orbit coupling a gap in r²SCAN+rVV10 is usually too narrow, so it needn't be nearer the real one than the gap without."], "caution": "Some of these results are doubtful; see the notes after them.", "structure": {"cell": {"a": 8.86, "c": 6.893}, "sites": [["Ra", "2a", 0, 0, 0], ["Ga", "4c", 0, 0.5, 0], ["Po", "8j", 0.1701, 0.6701, 0.25]], "relaxed_in": "r²SCAN+rVV10", "starting_structure": "a guess, made by putting other elements into another crystal's structure, with its cell estimated from like compounds, by learned potentials and a fit to DFT's volumes"}, "values": {"electron_mass_mₑ": 0.21, "electron_masses_by_direction_mₑ": {"in the ab plane": 0.21, "along c": 0.23}, "electron_density_of_states_mass_mₑ": 0.21, "effective_density_of_conduction_states_at_300_K_per_cm3": 2.4e+18, "conduction_bottom_at": "zone-boundary point k = (1, 0, 0)", "distance_to_the_next_conduction_band_eV": 2.14, "hole_mass_mₑ": 0.3, "hole_masses_by_direction_mₑ": {"in the ab plane": 0.92, "along c": 0.13}, "hole_density_of_states_mass_mₑ": 0.44, "effective_density_of_valence_states_at_300_K_per_cm3": 7.4e+18, "valence_top_at": "Γ", "distance_to_the_next_valence_band_eV": 0.16}, "ground_state": {"method": "r²SCAN+rVV10", "program": "dft", "energy_above_hull_meV_per_atom": 6, "magnetic_order": "none"}, "notes_on_the_results": {"notes": ["Spin–orbit coupling, which is left out, takes much of HSE06's gap, so the real masses may be far from these, and even several times lighter.", "With spin–orbit coupling HSE06 leaves little or no gap, so the real crystal may be a semimetal without these band edges.", "The remaining notes are on the crystal's structure and ground state.", "The crystal lies 6 meV per atom above another structure of this formula, one built by analogy with a form of BaAl₂Te₄, in space group P4/nbm.", "Spin–orbit coupling takes the ground state's density of states at the Fermi level from 0.00 to 0.05 per eV per atom."]}, "run_times": {"this_property": ["r²SCAN+rVV10 single point with band energies (7 atoms, 96 k-points, bands at 27 k-points): 60 s on 4 vCPUs (Intel Xeon).", "r²SCAN+rVV10 single point with band energies, 5 runs (7 atoms, 96 k-points): from 27 s (bands at 124 k-points) to 77 s (bands at 320 k-points) on 16 vCPUs, summing to 3.8 min.", "BoltzTraP2, band interpolation and Boltzmann transport (7 atoms, 4 bands, 351 irreducible k-points): 10 s on 4 vCPUs (AMD EPYC).", "Together these used 65 vCPU-minutes."]}}